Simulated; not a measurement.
{"property": "XPS core-level shifts at a defect", "host": "Hf₀.₅Zr₀.₅O₂ in hafnia's polar orthorhombic form, with Hf and Zr in alternate (001) planes", "formula": "HfZrO4", "space_group": "Pc", "defect": "Ta on a site of Hf next to a vacancy of Zr", "symbol": "Ta_Hf–v_Zr(-1)", "charge": -1, "series": ["Core-level shifts of Ta in Hf₀.₅Zr₀.₅O₂ in hafnia's polar orthorhombic form, with Hf and Zr in alternate (001) planes", "Core-level shifts of the host's atoms around a guest on a site of Hf next to a vacancy of Zr in Hf₀.₅Zr₀.₅O₂ in hafnia's polar orthorhombic form, with Hf and Zr in alternate (001) planes"], "method": "Every value is calculated by DFT, and not measured, in the plane-wave PAW program VASP 6.6.1. The cell has 144 sites, on a lattice from r²SCAN in our DFT code, with one mean-value k-point, a cutoff of 410 eV and the PAW files Hf_sv_GW, O, Ta_pv and Zr_sv. The start is the lowest state of this charge in an earlier search of many sites, shapes and spins, in r²SCAN and HSE06. Its relaxation is in the meta-GGA r²SCAN, as a closed shell. That state's bonds, charges and core levels are used to choose at most three atoms, within 5.5 Å of the defect. On that structure, r²SCAN, the screened hybrid HSE06 and the GGA PBEsol give each one's binding energy as the difference of two total energies (ΔSCF), without and with a whole core hole. Its electron leaves the cell, the valence electrons relax, and the atoms and the other core electrons are held. The hole has no spin, and there is no spin–orbit coupling. Such an energy holds a constant of the PAW file, so only its shift is given, from a reference in the same supercell. Our own code aligns each cell with the perfect one by its far atoms' core levels, and takes out the potential of a charged defect's images, as Kumagai and Oba's point charges (Phys. Rev. B 89, 195205) in the crystal's calculated static permittivity. Bader charges are from critic2, with the smooth valence density summed in the whole density's basins, so they can differ from all-electron ones. The warm-ups start from neutral atoms' density, which in a charged cell draws a harmless warning from VASP's mixer (BRMIX).", "definitions": "A positive shift is to a higher binding energy. It's that between two peaks of one sample, with one Fermi level, in the limit of few defects. A defect that moves the Fermi level also moves all the peaks together, which isn't counted. A charged defect's own potential is counted, with no screening by free carriers or by a nearby defect of the other sign. The initial-state part is from the Kohn–Sham core level in the ground state, and the screening part is the rest, which is negative where the electrons screen the hole better than at the reference. The final state is the one that an SCF with a closed shell reached, and there are no satellites, widths or intensities. Few atoms lie beside a dilute defect, so a shift doesn't show that its peak could be seen. A small v is a vacancy.", "lab_check": "This method missed its lab check, whose mark was a mean miss of 25%. On 36 shifts of a host's atom with one or two known bonds changed, r²SCAN's mean miss was 0.63 eV, or 56% of the measured shifts' mean size (59% in HSE06 and 52% in PBEsol). Of the 34 that were measured at 0.3 eV or more, it gave 33 the right sign and 1 almost no shift, but it gave the smaller shift of Si–H in silicon the wrong sign. All are lines of O, C, Si, Ge or As, so no metal's line was checked, and none was measured at a lone defect in a bulk crystal. They are of the same bond at a surface, at an interface or in a film, where its strain, screening and charge differ. Our shift was too large in 13 of the 14 where our defect was charged (mostly O–H), and too small in 15 of the 22 where it was neutral. On 6 shifts between two forms of a guest, mostly in heavily doped or implanted samples, r²SCAN's mean miss was 2.55 eV (89%), with every sign right. Most of that miss is from two shifts in SiO₂ between forms of opposite charge, which it made about 2.5 times too large.", "known_error": "In our tests in r²SCAN, a cell about twice as large moved 35 shifts at 16 charged defects by a mean 0.02 eV (1.5% of their mean size) and at most 0.08, and 12 shifts at 6 neutral ones by a mean 0.04 eV (6%) and at most 0.15, at a deep defect in silicon. A cutoff of 600 eV with harder PAW files for the light elements moved 20 shifts by a mean 0.01 eV (0.7%). Like atoms' core levels in the perfect cells differ by up to 0.04 eV, and mostly by under 0.01, so a shift of under 0.1 eV means little. Searching 61 defects again, with three times the random moves, found a lower state at 7 of their 183 stable charges (4%).", "notes": ["In our test on one pair of gas molecules, the frozen core of this PAW file for Ta made the Ta 4f shift 16% larger than all-electron ΔSCF's in PySCF."], "lines": [{"line": "Ta 4f", "atom": "Ta1", "which": "the defect's own Ta", "neighbours_in_r²SCAN": "7 O at 1.90 to 2.29 Å", "Bader_charge_in_r²SCAN_e": 2.91, "against": "the line of Ta_Hf(+1) in the same crystal", "shift_eV": {"r²SCAN": -0.66, "HSE06": -0.71, "PBEsol": -0.63}, "agreement_between_methods": "The three methods agree on the sign. They span 0.08 eV, or 12% of their mean size.", "parts_in_r²SCAN_eV": {"initial_state": -0.68, "screening": 0.02}, "alignment_and_images_included_in_r²SCAN_eV": -0.49, "reference_sites_in_r²SCAN": [{"neighbours": "7 O at 1.93 to 2.21 Å", "Bader_charge_e": 2.94}]}, {"line": "O 1s", "atom": "O2", "which": "the O whose bonds the defect changes most, or one of several such, which is on or near a site of its own, 1.7 Å from the nearest part of the defect", "neighbours_in_r²SCAN": "1 O at 1.49 Å and 1 Hf at 2.12 Å", "Bader_charge_in_r²SCAN_e": -0.63, "against": "the line of O on the same kind of site in the perfect crystal", "shift_eV": {"r²SCAN": 1.32, "HSE06": 1.39, "PBEsol": 1.22}, "shift_from_the_mean_line_of_all_its_sites_eV": {"r²SCAN": 1.1, "HSE06": 1.16, "PBEsol": 1.0}, "agreement_between_methods": "The three methods agree on the sign. They span 0.17 eV, or 13% of their mean size.", "parts_in_r²SCAN_eV": {"initial_state": 1.1, "screening": 0.22}, "alignment_and_images_included_in_r²SCAN_eV": -0.4, "reference_sites_in_r²SCAN": [{"share": 0.25, "neighbours": "2 Hf at 2.12 to 2.24 Å and 2 Zr at 2.15 to 2.26 Å", "Bader_charge_e": -1.34, "shift_from_the_mean_eV": 0.21}, {"share": 0.25, "neighbours": "2 Hf at 2.13 to 2.25 Å and 2 Zr at 2.13 to 2.26 Å", "Bader_charge_e": -1.34, "shift_from_the_mean_eV": 0.23}, {"share": 0.25, "neighbours": "2 Hf at 2.04 to 2.13 Å and 1 Zr at 2.17 Å", "Bader_charge_e": -1.32, "shift_from_the_mean_eV": -0.22}, {"is_this_atom's": true, "share": 0.25, "neighbours": "2 Zr at 2.04 to 2.16 Å and 1 Hf at 2.13 Å", "Bader_charge_e": -1.32, "shift_from_the_mean_eV": -0.22}]}, {"line": "Zr 3d", "atom": "Zr19", "which": "the Zr whose bonds the defect changes most, or one of several such, which is on or near a site of its own, 3.8 Å from the nearest part of the defect", "neighbours_in_r²SCAN": "6 O at 2.00 to 2.27 Å", "Bader_charge_in_r²SCAN_e": 2.63, "against": "the line of Zr in the perfect crystal", "shift_eV": {"r²SCAN": -0.05, "HSE06": -0.03, "PBEsol": -0.05}, "agreement_between_methods": "The three methods agree that it's within 0.1 eV of zero. They span 0.02 eV.", "parts_in_r²SCAN_eV": {"initial_state": -0.05, "screening": 0.0}, "alignment_and_images_included_in_r²SCAN_eV": -0.38, "reference_sites_in_r²SCAN": [{"neighbours": "7 O at 2.04 to 2.26 Å", "Bader_charge_e": 2.67}]}], "structure_in_r²SCAN": {"shape": "One Ta lies on a 7-fold site of Hf, with 7 O at 1.90 to 2.29 Å. A 7-fold site of Zr is empty, 3.38 Å from the Ta. Of the host's other atoms, these have drawn together: O–O from 2.73 to 1.49 Å. Of the host's other atoms, these have drawn apart: Zr–O from 2.16 to 3.20 Å.", "largest_force_eV_per_Å": 0.03, "triplet_above_the_closed_shell_at_this_structure_and_k_point_eV": 3.04, "nearest_and_most_shifted_atoms": {"columns": "atom, x, y and z (Å from the defect's middle), Bader charge (e), and initial-state shift (eV; Hf 4f, O 1s, Ta 4f and Zr 3d) from its own site in the perfect crystal, or for one of the defect's own atoms from its reference", "rows": ["Ta1 -1.108 0.007 1.273 +2.91 -0.68", "O2 1.072 -1.443 -2.143 -0.63 +1.10", "O3 0.484 -0.978 0.979 -1.18 -0.26", "O4 -0.248 1.376 0.149 -1.23 -0.29", "O5 -2.041 -1.574 0.559 -1.30 +0.29", "O6 -2.510 0.967 2.500 -1.32 +0.04", "O7 -0.781 -0.904 3.177 -1.30 -0.05", "O8 -0.394 -1.210 -2.199 -0.77 +1.89", "O9 0.062 1.374 2.576 -1.32 -0.14", "O10 2.619 1.046 0.050 -1.25 -0.92", "O11 -2.758 0.967 0.013 -1.33 -0.11", "O12 -0.098 1.503 -2.656 -1.28 -0.80", "O13 2.842 1.167 -2.683 -1.25 -0.78", "O14 3.144 -1.692 0.554 -1.31 -0.02", "O15 -3.323 -1.715 3.080 -1.31 -0.07", "Zr16 1.093 -0.020 3.816 +2.67 -0.13", "Hf17 1.445 2.299 -3.753 +2.66 -0.34", "Zr18 3.721 2.311 -1.260 +2.67 -0.45", "Zr19 3.852 -2.699 -1.168 +2.63 -0.05", "Hf20 4.050 0.018 -3.832 +2.65 -0.36"]}, "references": {"Ta_Hf(+1)": "One Ta lies on a 7-fold site of Hf, with 7 O at 1.93 to 2.21 Å."}, "primitive_cell_Å": ["0.0000 5.0511 0.0000", "-0.0077 0.0000 5.0781", "5.2654 0.0000 -0.0080"], "supercell_matrix": [[-2, 1, -1], [1, -2, -1], [-1, -2, 1]], "nearest_image_Å": 12.5}, "run_times": ["r²SCAN relaxation in VASP, with core levels and a triplet's single point, 2 runs (143 to 144 atoms): 924 to 1,055 s each on 16 vCPUs (AMD EPYC, Intel Xeon).", "r²SCAN relaxation of the perfect cell in VASP, with core levels (144 atoms): 748 s on 16 vCPUs (AMD EPYC).", "r²SCAN single point in VASP, and its Bader charges in critic2, 3 runs (143 to 144 atoms): 243 to 354 s each on 16 vCPUs (AMD EPYC, Intel Xeon).", "r²SCAN single points without a core hole and with each, in VASP, from a semilocal warm-up, 4 runs (143 to 144 atoms): 470 to 1,287 s each on 16 vCPUs (AMD EPYC, Intel Xeon).", "HSE06 single point without a core hole, in VASP, from a semilocal warm-up, 3 runs (143 to 144 atoms): 1,276 to 1,394 s each on 16 vCPUs (AMD EPYC, Intel Xeon).", "HSE06 single point with a core hole, in VASP, from a semilocal warm-up, 9 runs (143 to 144 atoms): 953 to 1,617 s each on 16 vCPUs (AMD EPYC, Intel Xeon).", "PBEsol single points without a core hole and with each, in VASP, from a semilocal warm-up, 4 runs (143 to 144 atoms): 362 to 577 s each on 16 vCPUs (AMD EPYC, Intel Xeon).", "PBEsol single point without a core hole, in VASP, from a semilocal warm-up (144 atoms): 122 s on 16 vCPUs (AMD EPYC)."]}